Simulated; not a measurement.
{"formula": "Sc2Co5SnSi2", "space_group": "P4/mbm", "property": "magnetic ground state among collinear orders", "method": {"name": "r²SCAN", "program": "dft", "known_error": "On metals of V to Ni other than oxides and halides in our tests, it told rightly whether a magnet has a net moment or is an antiferromagnet in 82 of 96, made strong magnets' net moments 14% too large on average, and gave moments to 13 of 22 that have no magnetic order. Its competing phases and elements may have used any of our builds. Put on one zero, their energies agreed within 0.13 meV per atom in nine of ten, but about one magnetic run in fifty ended in another state."}, "notes": ["The moments are spins alone, and a site's is that within a sphere whose radius is about 0.4 of its atom's shortest bond.", "A label such as Co1 counts that element's sites, in the structure's order.", "The values with spin–orbit coupling rest on a further run, with no atom moved and the spins started along c. All the others leave it out.", "The polarisation is averaged over about 0.1 eV.", "Moments that are too large can reverse the polarisation's sign, as they do in iron.", "r²SCAN puts the magnetic metals Cr, Fe and Co too low in energy beside many of their compounds, so one that has been made can seem unstable, most of all where that element is among its competing phases.", "In our tests r²SCAN made most magnetic metals' net moments too large, a few by over half. A weak moment can be several times too large, and even a large one may not be real."], "caution": "Some of these results are doubtful; see the notes after them.", "structure": {"cell": {"a": 9.264, "c": 3.205}, "sites": [["Sc", "4g", 0.177, 0.677, 0], ["Co", "2c", 0, 0.5, 0.5], ["Co", "8j", 0.0639, 0.2185, 0.5], ["Sn", "2a", 0, 0, 0], ["Si", "4g", 0.3819, 0.8819, 0]], "relaxed_in": "r²SCAN", "starting_structure": "a calculated one from the Alexandria database"}, "values": {"magnetic_order": "ferromagnetic", "kind_of_order_is_decided_in_this_method": false, "net_moment_μB_per_formula_unit": 2.3, "magnetisation_T": 0.2, "site_moments_μB": {"Sc": -0.19, "Co1": -0.11, "Co2": 0.94, "Si": -0.03}, "spin_polarisation_at_fermi_level_percent": 60, "with_spin_orbit": {"sizes_of_spin_moments_μB": {"Sc": 0.18, "Co": {"from": 0.17, "to": 0.93}}, "net_spin_moment_μB_per_formula_unit": 2.23}, "without_it_on_the_same_k_points": {"sizes_of_spin_moments_μB": {"Sc": 0.18, "Co": {"from": 0.17, "to": 0.93}}, "net_spin_moment_μB_per_formula_unit": 2.23}, "list_of_orders": [{"order": "parallel spins", "energy_meV_per_magnetic_atom": 0}, {"order": "spins opposed in none of the Co2–Co2 pairs at 2.85 Å, none at 2.98 Å and half at 3.20 Å", "energy_meV_per_magnetic_atom": 15.2}, {"order": "spins opposed in all of the Co1–Co2 pairs at 2.68 Å, none of the Co2–Co2 pairs at 2.85 Å, half at 2.98 Å, none of the Co1–Co1 pairs at 3.20 Å and none of the Co2–Co2 pairs at 3.20 Å", "energy_meV_per_magnetic_atom": 18.6}]}, "ground_state": {"method": "r²SCAN", "program": "dft", "energy_above_hull_meV_per_atom": 84}, "notes_on_the_results": {"notes": ["By their coarse meshes of k-points, the list's energies can be several meV off.", "The search of magnetic orders also led to another form, with space group P4/mbm and 13.74 Å³ per atom, which is 4 meV per atom lower. That form is ferromagnetic, with moments of up to 0.92 μB within atomic spheres.", "The magnetic order is undecided, since the lowest states are too close to rank with confidence. One of them has opposed spins and no net moment, and the values are for another.", "This is the lowest state, but for one that is told of below, found from 15 collinear starts. The list's distances and energies, per magnetic atom, are from rougher runs with fewer k-points, on the structure relaxed from parallel spins. With the two compared states relaxed and with the full k-points, the best other state lies 1.1 meV per magnetic atom higher. The best other state turns over less often than the simplest orders do, as with two layers up and two down, or unevenly, as with one spin in four. Against parallel spins, the lowest of the simplest lies at +10.5 meV per magnetic atom with the full k-points. The list leaves out further states, from +25 up. The atoms that count as magnetic here are 4/5 of the Co.", "The best other state, which lay at +15.2 meV per magnetic atom in the rougher runs, has relaxed into a structure that differs from the ground state's by a strain of up to 0.5% and shifts of up to 0.20 Å. A start with parallel spins that is relaxed from there ends in another form, 4 meV per atom below the one whose results are given here. So the difference between the orders holds a change of structure, and isn't only a coupling of the spins."]}}